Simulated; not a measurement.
{"material": "amorphous Si₂N₂O", "defect": "Sc in place of Si", "method": "These results are calculated by density functional theory, in the hybrid HSE06 unless a key names another functional. The film is modelled by 6 periodic cells, with no surface, which were chosen from 32 for a low energy, a wide gap and few dangling bonds. First the learned potential PET-MAD-S 1.6 quenched 1 from the melt at about 60 K/ps, with springs to keep hot anions from pairing; learned NEP potentials quenched 5 from the melt at about 4 K/ps and a chosen density, with springs against gas molecules, and the learned PET-MAD-S 1.6 annealed those. r²SCAN then aged each by keeping whichever of over 100 local disturbances lowered it, and r²SCAN+rVV10 relaxed it to zero stress. Plain r²SCAN then relaxed its atoms once more. Each site is a random Si atom of a cell. The film only relaxes about the defect, and isn't melted or annealed with it, so an impurity that was there during growth may be bonded otherwise. Our plane-wave PAW DFT code relaxed each charge at fixed volume and spin, first in r²SCAN (500 eV) from distorted starts and from the neighbouring charges' structures, and then in HSE06 (450 eV) from the best of those, at the k-point (¼, ¼, ¼), with Γ too for the band edges. Spin–orbit coupling and zero-point motion are left out. Charged cells have Kumagai and Oba's correction, and vertical levels that of Gake et al., both in our own code, with the film's dielectric constants from perturbation theory in r²SCAN, at Γ in one to three of its cells.", "known_error": "In our tests, mostly on vacancies, H and main-group guests in oxides and nitrides, a site's thermodynamic level in HSE06 moved by 0.05 eV in VASP at the same structures (root mean square), by 0.2 in a cell four times as large, and by 0.2 with 60% more starts, which moved a mean of six sites by 0.1. Most hardly moved, and a few by 1 eV or more. Those starts moved HSE06's vertical levels by 0.4 eV, and formation energies in both HSE06 and r²SCAN by 0.2, apart from two sites in Si₃N₄. Where we compared them, HSE06's gaps of such cells lay from about 1.5 eV under measured ones (SiO₂ and AlN) to about 1 over (Nb₂O₅), so whether a level near an edge is in a real film's gap isn't settled.", "check_against_measurements": "We found no measured level of an identified defect in an amorphous nitride. In HSE06, eleven vertical levels in amorphous oxides were 0.9 eV from measured absorption, photoemission and detrapping energies (root mean square), which misses our bar of 0.6, though an absorption also has the attraction that these leave out. The error in a change was 1.2 eV, against 2.1 for predicting none. HSE06's thermodynamic levels in two silicate glasses failed against redox potentials in melts: under 80% of pairs were in order, and changes were worse than predicting none. A melt compensates each charge and these cells don't, and the errors follow the defect's charge, by about 1 eV for each unit.", "definitions": "A level is the Fermi level at which two relaxed charges are equal in energy, whatever barrier lies between them. A vertical level keeps the atoms of its first charge, and has no attraction between electron and hole. Each method's edges are its own highest filled and lowest empty levels of the same cell with nothing added. They can be tail states, and they and the film's own traps can lie on the miscoordinated atoms that a fast quench leaves. U is the level at which a charge gains an electron less that at which it loses one. It is given only at sites where every carrier is on or beside the defect, and the spin on the Sc changes in both steps with no bond between anions made or broken, so its mean needn't be the difference of the mean levels. A carrier counts as spread if under about half of it lies in a sphere of 15 atoms' volume. So small a cell can't hold a shallow, hydrogen-like state. A state with no unpaired electron is spin-restricted. Each method has its own state of each charge, which is the lowest that it found, except that one with a spread carrier has to be 0.7 eV lower to count, and one with a carrier trapped elsewhere 0.5 eV. Charges that weren't tried can be lower, as the film itself can trap further carriers. A bond is any contact within 0.45 Å of the covalent radii's sum that no third atom bridges at over 80°. Formation energies have the Fermi level at the method's own valence edge, and exchange atoms with hcp Sc and Si. They leave out what the glass itself gained, where undoing the defect shows a gain. If the Sc held all the change, its formal valence would be the charge plus 4.", "charges_tried": ["0", "−1"], "sites": 6, "levels": [{"charges": "0/−1", "above_valence_edge_in_hse06_ev": {"mean": 0.93, "standard_deviation": 0.33, "sites": 6}, "below_conduction_edge_in_hse06_ev": {"mean": 3.75, "standard_deviation": 0.47, "sites": 6}, "above_valence_edge_by_site_in_hse06_ev": [0.64, 1.11, 0.68, 0.62, 1.13, 1.4], "above_valence_edge_where_all_carriers_are_on_or_beside_the_defect_in_hse06_ev": {"mean": 0.79, "standard_deviation": 0.28, "sites": 3}, "above_valence_edge_in_r2scan_ev": {"mean": 0.38, "standard_deviation": 0.32, "sites": 6}, "notes_on_hse06": ["At 3 of the 6 sites the spin changes on the atoms beside the Sc, and hardly on the Sc itself.", "At 3 of the 6 sites a carrier lies mainly on the film's atoms beyond the defect's first neighbours at charge 0, in a trap that the film has anyway or that the defect made."]}], "vertical_levels": [{"from_charge": "0", "to_charge": "−1", "above_valence_edge_in_hse06_ev": {"mean": 1.89, "standard_deviation": 0.29, "sites": 3}, "below_conduction_edge_in_hse06_ev": {"mean": 2.96, "standard_deviation": 0.55, "sites": 3}, "above_valence_edge_by_site_in_hse06_ev": [1.58, 2.15, null, 1.94, null, null], "notes_on_hse06": ["At 3 of the 6 sites there is no value, as a carrier lay away from the defect, the orbital nearest the gap wasn't the defect's, the changed state wasn't found on it, or a calculation failed. The mean leaves such sites out."]}, {"from_charge": "−1", "to_charge": "0", "above_valence_edge_in_hse06_ev": {"mean": 0.25, "sites": 1}, "below_conduction_edge_in_hse06_ev": {"mean": 4.38, "sites": 1}, "above_valence_edge_by_site_in_hse06_ev": [null, 0.25, null, null, null, null], "notes_on_hse06": ["At 5 of the 6 sites there is no value, as a carrier lay away from the defect, the orbital nearest the gap wasn't the defect's, the changed state wasn't found on it, or a calculation failed. The mean leaves such sites out."]}], "states_in_hse06": [{"charge": "0", "sites_by_where_its_carriers_lie": {"on or beside the defect": 3, "some trapped elsewhere in the film": 3}, "sites_where_it_is_the_lowest_of_the_charges_tried_somewhere_in_the_gap": 6, "sites_by_unpaired_electrons": {"1": 6}, "sites_by_element_with_most_spin": {"N": 6}, "the_guests_spin_and_bonds_are_of": "the 3 of these sites with no carrier elsewhere", "spin_on_the_added_Sc_where_the_state_has_unpaired_electrons": {"mean": -0.01, "standard_deviation": 0.01, "sites": 3}, "bonds_of_the_added_Sc": {"N": {"mean_number": 4.0, "mean_length_angstrom": 2.09}, "O": {"mean_number": 1.0, "mean_length_angstrom": 2.35}}, "formation_energy_in_r2scan_ev": {"mean": 0.07, "standard_deviation": 0.82, "sites": 6}}, {"charge": "−1", "sites_where_it_is_the_lowest_of_the_charges_tried_somewhere_in_the_gap": 6, "sites_by_unpaired_electrons": {"0": 6}, "bonds_of_the_added_Sc": {"N": {"mean_number": 4.0, "mean_length_angstrom": 2.14}, "O": {"mean_number": 1.0, "mean_length_angstrom": 2.24}}, "formation_energy_in_r2scan_ev": {"mean": 0.45, "standard_deviation": 0.97, "sites": 6}}], "film": {"cells": 6, "atoms_in_a_cell": {"N": 44, "O": 22, "Si": 44}, "atoms_of_all_its_cells_by_number_of_bonds_in_r2scan": {"N": {"2": 3, "3": 257, "4": 4}, "O": {"2": 128, "3": 4}, "Si": {"4": 259, "5": 5}}, "density_in_r2scan_rvv10_g_per_cm3": 2.84, "static_dielectric_constant_in_r2scan": 6.31, "electronic_dielectric_constant_in_r2scan": 3.33, "gap_in_hse06_ev": 4.68, "gap_in_r2scan_ev": 3.73, "cells_found_to_trap_one_hole_stably_with_nothing_added_in_hse06": "6 of 6", "level_of_that_hole_above_valence_edge_in_hse06_ev": {"mean": 0.44, "standard_deviation": 0.3, "sites": 6}, "cells_found_to_trap_one_electron_stably_with_nothing_added_in_hse06": "6 of 6", "level_of_that_electron_above_valence_edge_in_hse06_ev": {"mean": 3.75, "standard_deviation": 0.5, "sites": 6}}, "run_times": ["a batch of r²SCAN relaxations in our DFT code, 48 runs (110 atoms): 11 to 667 s each on 16 vCPUs (AMD EPYC).", "a batch of r²SCAN single points in our DFT code, 6 runs (110 atoms): 8 to 13 s each on 16 vCPUs (AMD EPYC).", "a batch of HSE06 relaxations in our DFT code, 25 runs (110 atoms): 56 to 1,623 s each on 16 vCPUs (AMD EPYC, Intel Xeon).", "a batch of HSE06 single points in our DFT code, 9 runs (110 atoms): 23 to 218 s each on 16 vCPUs (AMD EPYC)."]}